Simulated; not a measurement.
{"fragment": "CH3CH2CH2CH2", "formula": "C4H9", "face": "CsCl-type RuSi(110)", "about": "Part of a network of reactions for the thermal atomic layer deposition of RuSi on itself. The slab was cut from the crystal at rev-vdW-DF2's lattice (a = 2.931 Å), and is 6.3 Å thick, with its lowest 50% of atoms held and Ru and Si outermost. In rev-vdW-DF2 it had the lowest surface energy of 8 endings of 5 low-index faces that aren't polar, each in its smallest cell, at chemical potentials midway between those of the film's equilibria with its two neighbouring solids. In rev-vdW-DF2's tests of this slab with Cl, CO and an adatom, a finer k-mesh than the energies' moved an energy of adsorption by up to 0.03 eV (1.5%), a wider cell (where the site was the same) by 0.02 eV (1.1%), and more held layers by 0.04 eV (2.2%), where the percentages are of those energies' mean size. The film is taken to be this form of the crystal, though it may grow in another, or be amorphous.", "method": "Plane-wave PAW DFT. rev-vdW-DF2 made the structures and vibrations, from starts that learned potentials proposed, and r²SCAN+rVV10, optB88-vdW and RPBE are single points on those structures. optB88-vdW is close kin to rev-vdW-DF2, so their agreement shows little, and RPBE has no dispersion, so it binds large fragments too weakly. A star marks what is adsorbed. Each fragment is alone in its cell on a clean face, where a film that grows is crowded and rough. Energies are electronic, with no zero-point energy unless they say so. The slab is Ru32Si32, with its lowest 32 atoms held, in a cell of 0.97 nm² by 25 Å, with a dipole correction. Its k-mesh is 2×2 shifted for structures and 3×3 for energies, which are extrapolated from a Gaussian smearing of 0.2 eV. Each energy had a search for lower electronic states. rev-vdW-DF2's also tested for a magnet, and the other methods have spin only where it found one. Free molecules and solids were relaxed in rev-vdW-DF2 too, in cells and meshes of their own, and each method has one cutoff for them and the slab. Atoms count as bonded within 1.22 times the sum of their covalent radii plus 0.1 Å, and hollows of different stacking aren't told apart. Wavenumbers are with the slab held still, so by the reduced mass the stretch of a bond to one of its atoms is too low, by up to about half where that atom is much the lighter.", "search": "The learned potential PET-MAD relaxed 112 starts, which were made by docking it at random sites. It then tried 64 changes to the lowest. Another learned potential relaxed 144 more starts. DFT relaxed 5 of the proposed structures.", "known_errors": ["Against 9 binding energies of H, O and small molecules on Ru, Rh and Ir, derived from measurements, the mean absolute error was 0.33 eV (29% of the mean size) in rev-vdW-DF2, 0.49 (43%) in r²SCAN+rVV10, 0.33 (29%) in optB88-vdW and 0.29 (25%) in RPBE. In rev-vdW-DF2, all of them were too strong. RPBE's error is mostly that of NH₃ and two alkanes, which it binds too weakly or not at all. In rev-vdW-DF2, 7 differences between them of over 0.2 eV (0.61 on average) were 25% off, and 100% had the right sign. So rev-vdW-DF2 missed our pass mark (0.2 eV and 25%, with differences under 50% off and 85% right in sign). Trends between faces are barely tested. No measured case had a halogen, a precursor or a large ligand, or was on Mo or a compound.", "A random 75 early fragments were searched again, about three times as hard and from another seed. In rev-vdW-DF2 that found a state over 0.1 eV lower (3% of a mean formation energy) in 6 of them, by at most 0.8 eV. The larger ones among them had had about 50 to 65 starts on PET-MAD, where later ones have 112."], "first_starts_that_became_something_else_on_PET-MAD": {"CH3CH2CHCH2* + H*": 3}, "formation_energy_eV": {"reaction": "4 CH4(g) → CH3CH2CH2CH2* + 3.5 H2(g)", "rev-vdW-DF2": 2.24, "r²SCAN+rVV10": 2.5, "optB88-vdW": 2.21, "RPBE": 3.61, "range": "1.40 eV, 53% of their mean size (0.29 eV without RPBE)", "signs": "agree"}, "in_rev-vdW-DF2": {"bonded": "C to 1 Ru", "bonds_to_the_slab_Å": {"C1–Ru(s)": [2.23]}, "own_bonds_Å": {"C1–C4": 1.52, "C4–C7": 1.52, "C7–C10": 1.52}, "bader_charge_e": -0.18, "bader_charges_e": {"C1": -0.17, "C4": 0.05, "C7": 0.05, "C10": 0.03}, "work_function_eV": {"clean": 5.14, "with_it": 4.64}, "d_band_centre_of_the_bonded_atoms_when_clean_eV": -1.33, "largest_move_of_a_slab_atom_Å": 0.12, "wavenumbers_cm-1": "24 69 87 119 165 215 254 258 403 440 647 692 825 853 978 989 1016 1053 1108 1161 1181 1220 1269 1318 1334 1361 1405 1412 1441 1443 2543 2860 2905 2931 2939 2946 2987 2994 3007", "poses_and_their_eV_above_it_on_the_structures_mesh": [["C to 1 Ru", 0.0], ["C to 1 Si", 0.05], ["C to 1 Ru", 0.17]], "structure_Å": "C1 0.00 0.00 2.20; H2 0.87 0.63 2.44; H3 -0.89 0.58 2.48; C4 0.05 -1.29 3.00; H5 0.93 -1.90 2.72; H6 0.22 -1.01 4.06; C7 -1.20 -2.15 2.98; H8 -1.43 -2.44 1.90; H9 -2.08 -1.56 3.29; C10 -1.09 -3.45 3.77; H11 -0.91 -3.24 4.84; H12 -2.01 -4.05 3.69; H13 -0.25 -4.06 3.40; Ru(s) 0.05 -0.12 -0.03"}, "run_times": ["a search for a fragment's poses with the learned potential PET-MAD (77 atoms): 354 s on 16 vCPUs (AMD EPYC).", "relaxations with a learned potential, and not DFT (77 atoms): 20 s on one shared H100.", "rev-vdW-DF2 relaxation of a slab, 6 runs (64 to 77 atoms): 22 to 191 s each on 16 vCPUs (AMD EPYC).", "rev-vdW-DF2 single point on a slab, with a search for lower electronic states, 4 runs (64 to 77 atoms): 13 to 269 s each on 16 vCPUs (AMD EPYC).", "r²SCAN+rVV10 single point on a slab, with a search for lower electronic states, 2 runs (64 to 77 atoms): 79 to 134 s each on 16 vCPUs (AMD EPYC).", "optB88-vdW single point on a slab, with a search for lower electronic states, 2 runs (64 to 77 atoms): 22 to 30 s each on 16 vCPUs (AMD EPYC).", "RPBE single point on a slab, with a search for lower electronic states, 2 runs (64 to 77 atoms): 19 to 23 s each on 16 vCPUs (AMD EPYC).", "rev-vdW-DF2 force constants of an adsorbate by finite differences in the DFT code, 3 runs (77 atoms): 253 to 271 s each on 16 vCPUs (AMD EPYC)."]}